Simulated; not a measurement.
{"formula": "AuAlTe2", "space_group": "P4_2/m", "property": "point defect", "of": {"defect": "I on Te's site"}, "method": {"name": "HSE06 supercell at one k-point, with the atoms held where r²SCAN+rVV10 left them after a search in PBEsol, and corrected for its size", "program": "VASP 6.6.1, with our DFT code for the band gap and the permittivities, and pydefect 0.10.1 for the correction"}, "notes": ["Charges from +1 to −1 were calculated, in a supercell of 48 atoms whose images lie 11.1 Å apart. There, at one mean-value k-point, away from Γ, VASP relaxed twelve defect structures with PBEsol, and then, with r²SCAN+rVV10, the best at each charge that the defect held. A relaxation stops, often at its first step in the second functional, once it is predicted to gain under 4 meV more in the first or 8 meV in the second, and that gain is counted. One that runs out of steps may have up to 50 meV left. The size correction (after Kumagai and Oba) uses a static permittivity of 7.0 to 8.6 by axis.", "Only the nearest neighbours are listed, so longer bonds may be left out.", "The remaining notes are on the crystal's structure and ground state.", "The gap in r²SCAN+rVV10 is typically 20 to 30% too narrow, by our tests."], "caution": "Some of these results are doubtful; see the notes after them.", "values": {"host_band_gap_eV": 2.42, "stable_charges": [1, -1], "transition_levels": [{"charges": "+1/-1", "above_valence_band_eV": 1.51, "below_conduction_band_eV": 0.91}]}, "structure": {"cell": {"a": 6.32, "c": 6.654}, "sites": [["Au", "2c", 0, 0.5, 0], ["Al", "2e", 0, 0, 0.25], ["Te", "4j", 0.2675, 0.19, 0]], "relaxed_in": "r²SCAN+rVV10", "starting_structure": "a calculated one from the Alexandria database"}, "ground_state": {"method": "r²SCAN+rVV10", "program": "our DFT code", "energy_above_hull_meV_per_atom": 64, "magnetic_order": "none"}, "notes_on_the_results": {"notes": ["VASP then ran HSE06 on three of the defect's structures and on the perfect cell, with the atoms held. Those are the states that were stable in r²SCAN or might become so, and the hybrid hasn't tested any other charge. The valence-band top is the perfect cell's highest level, moved by r²SCAN's step from its k-point to the true top, and the gap of 2.4 eV is HSE06's by our DFT code. These values leave out spin–orbit coupling, which narrows the ground state's gap by 0.07 eV.", "As the Fermi level rises through the gap, the defect's charge goes from +1 to −1. (+1/−1) lies 1.51 eV above the valence-band top and 0.91 eV below the conduction-band bottom. It takes more than one electron at once (negative U), and there the charge 0 lies 0.20 eV higher.", "Counting from the valence-band top, the study from r²SCAN+rVV10's energies, in the same gap, has (+1/−1) at 1.40 eV.", "At a charge of +1, it has 1 Al at 2.68 Å and 1 Au at 2.75 Å, where Te had 1 Au at 2.59 Å and 2 Al at 2.66 Å (of which 1 Al is now 3.46 Å away), and lies 0.3 Å off the site, and one Au atom has moved 1.5 Å off its site. At a charge of −1, it has 1 Al at 2.71 Å and 2 Au at 3.26 to 3.41 Å, where Te had 1 Au at 2.59 Å and 2 Al at 2.66 Å (of which 1 Al is now 4.08 Å away), and lies 0.8 Å off the site, and one Al atom has moved 1.2 Å off its site.", "At a charge of −1 at least one starting structure didn't settle, or rearranged the whole cell, and is left out.", "HSE06 often makes so wide a gap too narrow, by a few tenths of an eV or, in the widest, by over 2 eV, so levels may lie further from one edge or both than is given, and one just inside the true gap may be missed.", "The remaining notes are on the crystal's structure and ground state.", "Another structure of this formula, one from OQMD in space group Ibam, lies 56 meV per atom below the crystal."], "on_the_method": {"known_error": "Twenty donors' levels were 0.13 eV from measured ones on average, but the eight deeper than 0.1 eV were 0.3 off and the worst 1.2."}}, "run_times": {"this_property": ["Our DFT code, r²SCAN single point, 2 runs (8 atoms): 6 s (36 k-points) and 13 s (144 k-points) on 4 vCPUs (AMD EPYC).", "Our DFT code, r²SCAN single point with band energies, 5 runs (8 atoms): from 7 s (36 k-points, bands at 15 k-points) to 17 s (5×5×5 k-mesh, bands at 4 k-points) on 4 vCPUs, summing to 57 s.", "Our DFT code, HSE06 single point with band energies (8 atoms, 32 k-points, bands at 1 k-point): 31 s on 16 vCPUs (AMD EPYC).", "Our DFT code, r²SCAN DFPT Γ-point phonons, permittivity and Born charges with their ground state (8 atoms, 54 k-points, further k-points of its own for the field's response): 28 s on 16 vCPUs (AMD EPYC).", "pydefect, finite-size charge corrections, 13 runs: 2 to 4 s each on 4 vCPUs (AMD EPYC), summing to 33 s.", "Its runs, timed or not, include those on the perfect crystal, and the semilocal search for the defect's structures."]}}